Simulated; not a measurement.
{"formula": "Ba2YNbO6", "space_group": "C2/m", "property": "refractive index and optical absorption", "method": {"name": "r²SCAN by independent particles, moved to HSE06's gap, without excitons, local fields, phonons or spin–orbit coupling", "program": "dft", "known_error": "In our tests on 54 crystals with direct gaps over 1.2 eV, it missed the refractive index measured below the gap by 3% on average, while Abbe numbers were about a quarter too high, and absorption near the edge was often only half the measured."}, "notes": ["The onsets share the error of HSE06's gap. In our tests on 35 oxides of early transition metals to which it gave over 4 eV, HSE06's gap was always wider than the measured one, mostly an edge of absorption, by 1.0 eV on average.", "Coordinates of k are in the reciprocal axes of the conventional cell.", "The remaining notes are on the crystal's structure and ground state.", "In a wide-gap oxide of Ti, V, Nb, Ta, Mo or W, the gap in r²SCAN is typically 0 to 15% below the measured edge of absorption, by our tests."], "values": {"refractive_index_at_long_wavelengths": 2.05, "electronic_permittivity": 4.21, "refractive_index_at_589_nm": 2.1, "birefringence_at_long_wavelengths": 0.008, "birefringence_at_589_nm": 0.008, "abbe_number": 31, "onset_of_direct_absorption_at_1_per_μm_eV": 4.82, "onset_above_band_gap_eV": 0.23, "onset_of_direct_absorption_at_10_per_μm_eV": 5.0, "direct_absorption_at_589_nm_per_μm": 0, "efficiency_of_an_ideal_solar_cell_0.5_μm_thick_by_direct_absorption_percent": 0.0}, "structure": {"cell": {"a": 10.343, "b": 5.973, "c": 5.992, "beta": 125.34}, "sites": [["Ba", "4i", 0.2497, 0, 0.7487], ["Y", "2a", 0, 0, 0], ["Nb", "2d", 0, 0.5, 0.5], ["O", "4i", 0.2646, 0, 0.2274], ["O", "8j", 0.0191, 0.2639, 0.2841]], "relaxed_in": "r²SCAN", "starting_structure": "a calculated one from the Alexandria database"}, "ground_state": {"method": "r²SCAN", "program": "dft", "energy_above_hull_meV_per_atom": 0, "magnetic_order": "none"}, "notes_on_the_results": {"notes": ["Every transition is moved up by 0.99 eV, which makes the least direct gap 4.61 eV, as in HSE06. That is also its band gap, to within 0.02 eV.", "The transition across r²SCAN's least direct gap, at the zone-boundary point k = (1, 0, 0), is forbidden or nearly so: its Kane energy 2|p|²/m is under 0.01 eV. The first transition at that point whose mean Kane energy is 1 eV or more lies 0.39 eV higher.", "The polarisations' onsets lie close together: their spread, from where one reaches 1 per μm to where all do, is 0.02 eV.", "Up to 12 eV, the mean ε₂, smoothed by 0.1 eV, has peaks of 6.7 at 6.2 eV, 6.2 at 9.4 eV and 6.1 at 10.8 eV."]}, "run_times": {"this_property": ["HSE06 single point with band energies (10 atoms, 48 k-points, bands at 6 k-points): 13 s on 16 vCPUs (AMD EPYC).", "r²SCAN single point with independent-particle optics (10 atoms, 5×5×5 k-mesh, 93 bands, k·p interpolation between the k-points): 50 s on 4 vCPUs (AMD EPYC).", "r²SCAN single point with independent-particle optics (10 atoms, 5×5×5 k-mesh, 1 k-point for the optics, 39 empty bands): 16 s on 4 vCPUs (AMD EPYC).", "Together these used 7.9 vCPU-minutes."]}}